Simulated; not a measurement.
{"formula": "TaB", "space_group": "Cmcm", "property": "core-level binding energy in X-ray photoemission", "of": {"line": "Ta 4f7/2"}, "method": {"name": "HSE06 without the valence electrons' spin–orbit coupling, with a core electron lifted to the Fermi level on one atom in a supercell of 48 atoms, and the valence electrons relaxed (ΔSCF)", "program": "dft", "known_error": "In our tests without moments, this calculation in HSE06 put 15 measured lines of elements past Ti too low by 0.4 to 2.8 eV, so only differences between one element's crystals should be set against measurements."}, "notes": ["By the DFT code's own estimate, its PAW data for the atom with the hole could move these energies by up to 0.25 eV.", "The energies are the calculation's own, with no measured line to set their scale. In the supercell, the DFT code's search for a lower state of the electrons was off. Satellites, vibrations and surfaces are left out."], "values": {"binding_energy_from_the_fermi_level_eV": 22.52, "counted_from": "the Fermi level"}, "structure": {"cell": {"a": 3.279, "b": 8.683, "c": 3.155}, "sites": [["Ta", "4c", 0, 0.1455, 0.25], ["B", "4c", 0, 0.44, 0.25]], "relaxed_in": "r²SCAN", "starting_structure": "a measured one from the Crystallography Open Database"}, "ground_state": {"method": "r²SCAN", "program": "dft", "energy_above_hull_meV_per_atom": 0, "magnetic_order": "none"}, "notes_on_the_results": {"notes": ["The same calculation in plain r²SCAN gives 23.12 eV. Part of that difference is the core's own, and alike in all of the element's crystals."]}, "run_times": {"this_property": ["HSE06 single point (4 atoms, 576 k-points): 1.8 min on 16 vCPUs (AMD EPYC).", "HSE06 ΔSCF core-level binding energy from a ground state and a spin-polarised core-hole run (48 atoms, 48 k-points): 15 min on 32 vCPUs (AMD EPYC).", "r²SCAN single point (4 atoms, 576 k-points): 4 s on 4 vCPUs (AMD EPYC).", "r²SCAN ΔSCF core-level binding energy from a ground state and a spin-polarised core-hole run (48 atoms, 48 k-points): 62 s on 16 vCPUs (AMD EPYC).", "Together these used 8.7 vCPU-hours."]}}